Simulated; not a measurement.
{"formula": "Sc3HfZr2", "space_group": "Pmmn", "property": "Bader charges", "method": {"name": "r²SCAN, with Bader's analysis of the density", "program": "our DFT code", "known_error": "In our tests on over 100 crystals, our DFT code's and VASP's mean charges of an element differed by 0.01 e in the median, and by about 0.3 e at most, in perchlorates, where our DFT code's match a calculation with all the electrons."}, "notes": ["A Bader charge is not an oxidation state: in a salt it's usually smaller, and in an alloy it also counts how the atoms share the space.", "Our own script averages the atoms' charges, and gives any maximum of the density on a bond between two like atoms of a non-metal or metalloid to those atoms.", "Electrons between the atoms, as in an electride, count as an atom's unless the density has a maximum there.", "The values leave out spin–orbit coupling."], "values": {"mean_charges_e": {"Sc": 0.94, "Hf": -1.47, "Zr": -0.68}, "mean_basin_volumes_Å3": {"Sc": 16.4, "Hf": 35.0, "Zr": 29.5}}, "structure": {"origin_choice": 2, "cell": {"a": 4.496, "b": 9.736, "c": 6.532}, "sites": [["Sc", "2a", 0.25, 0.25, 0.1338], ["Sc", "4e", 0.25, 0.5846, 0.1366], ["Hf", "2a", 0.25, 0.25, 0.6129], ["Zr", "4e", 0.25, 0.5834, 0.6127]], "relaxed_in": "r²SCAN", "starting_structure": "a calculated one from the Alexandria database"}, "ground_state": {"method": "r²SCAN", "program": "our DFT code", "energy_above_hull_meV_per_atom": 82, "magnetic_order": "none"}, "run_times": {"this_property": ["Our DFT code, r²SCAN single point with Bader charges (12 atoms, 320 k-points): 14 s on 16 vCPUs (AMD EPYC)."]}}